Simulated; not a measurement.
{"material": "amorphous Al₂O₃", "defect": "Sn in place of Al", "method": "These results are calculated by density functional theory, in the hybrid HSE06 unless a key names another functional. The film is modelled by 6 periodic cells, with no surface, which were chosen from 8 for a low energy and a wide gap. First the learned potential PET-MAD-S 1.6 quenched them from the melt at about 60 K/ps, with springs to keep hot anions from pairing. r²SCAN then aged each by keeping whichever of over 100 local disturbances lowered it, and r²SCAN+rVV10 relaxed it to zero stress. Plain r²SCAN then relaxed its atoms once more. Each site is a random Al atom of a cell. The film only relaxes about the defect, and isn't melted or annealed with it, so an impurity that was there during growth may be bonded otherwise. Our plane-wave PAW DFT code relaxed each charge at fixed volume and spin, first in r²SCAN (500 eV) from distorted starts and from the neighbouring charges' structures, and then in HSE06 (450 eV) from the best of those, at the k-point (¼, ¼, ¼), with Γ too for the band edges. Spin–orbit coupling and zero-point motion are left out. Charged cells have Kumagai and Oba's correction, and vertical levels that of Gake et al., both in our own code, with the film's dielectric constants from perturbation theory in r²SCAN, at Γ in one to three of its cells.", "known_error": "In our tests, mostly on vacancies, H and main-group guests in oxides and nitrides, a site's thermodynamic level in HSE06 moved by 0.05 eV in VASP at the same structures (root mean square), by 0.2 in a cell four times as large, and by 0.2 with 60% more starts, which moved a mean of six sites by 0.1. Most hardly moved, and a few by 1 eV or more. Those starts moved HSE06's vertical levels by 0.4 eV, and formation energies in both HSE06 and r²SCAN by 0.2, apart from two sites in Si₃N₄. Where we compared them, HSE06's gaps of such cells lay from about 1.5 eV under measured ones (SiO₂ and AlN) to about 1 over (Nb₂O₅), so whether a level near an edge is in a real film's gap isn't settled.", "check_against_measurements": "In HSE06, eleven vertical levels in amorphous oxides were 0.9 eV from measured absorption, photoemission and detrapping energies (root mean square), which misses our bar of 0.6, though an absorption also has the attraction that these leave out. The error in a change was 1.2 eV, against 2.1 for predicting none. HSE06's thermodynamic levels in two silicate glasses failed against redox potentials in melts: under 80% of pairs were in order, and changes were worse than predicting none. A melt compensates each charge and these cells don't, and the errors follow the defect's charge, by about 1 eV for each unit.", "definitions": "A level is the Fermi level at which two relaxed charges are equal in energy, whatever barrier lies between them. A vertical level keeps the atoms of its first charge, and has no attraction between electron and hole. Each method's edges are its own highest filled and lowest empty levels of the same cell with nothing added. They can be tail states, and they and the film's own traps can lie on the miscoordinated atoms that a fast quench leaves. U is the level at which a charge gains an electron less that at which it loses one. It is given only at sites where every carrier is on or beside the defect, and the spin on the Sn changes in both steps with no bond between anions made or broken, so its mean needn't be the difference of the mean levels. A carrier counts as spread if under about half of it lies in a sphere of 15 atoms' volume. So small a cell can't hold a shallow, hydrogen-like state. A state with no unpaired electron is spin-restricted. Each method has its own state of each charge, which is the lowest that it found, except that one with a spread carrier has to be 0.7 eV lower to count, and one with a carrier trapped elsewhere 0.5 eV. Charges that weren't tried can be lower, as the film itself can trap further carriers. A bond is any contact within 0.45 Å of the covalent radii's sum that no third atom bridges at over 80°. Formation energies have the Fermi level at the method's own valence edge, and exchange atoms with grey Sn and fcc Al. They leave out what the glass itself gained, where undoing the defect shows a gain. If the Sn held all the change, its formal valence would be the charge plus 3. An atom's spin or share is that in its Voronoi cell.", "charges_tried": ["+1", "0", "−1"], "site": "5 of 6", "place_angstrom": [10.41, 4.63, 1.31], "bonds_of_the_Al_that_was_there_in_r2scan": "O at 1.75, O at 1.80, O at 1.80, O at 1.85 Å", "the_host_cells_atoms_by_number_of_bonds_in_r2scan": {"Al": {"4": 24, "5": 18, "6": 2}, "O": {"2": 4, "3": 58, "4": 4}}, "structure_before_relaxing_made_from_the_r2scan_host": {"lattice_angstrom": [[10.76, 0.053, -0.124], [0.053, 10.451, 0.085], [-0.123, 0.085, 10.452]], "positions_angstrom": {"Al1": [5.57, 2.21, 2.63], "Al2": [6.56, 7.58, 10.44], "Al3": [8.26, 2.24, 7.97], "Al4": [1.29, 0.27, 4.81], "Al5": [3.82, 8.8, 1.04], "Al6": [1.55, 2.89, 6.32], "Al7": [9.18, 9.46, 0.87], "Al8": [4.74, 8.93, 8.48], "Al9": [1.46, 7.59, 5.53], "Al10": [5.71, 5.03, 8.74], "Al11": [4.79, 2.95, 6.31], "Al12": [0.52, 2.79, 3.82], "Al13": [7.01, 4.79, 1.19], "Al14": [9.42, 7.19, 7.05], "Al15": [5.37, 8.27, 4.06], "Al16": [2.75, 3.85, 2.06], "Al17": [10.48, 10.25, 8.64], "Al18": [10.44, 5.08, 5.86], "Al19": [2.83, 6.94, 2.74], "Al20": [4.54, 10.47, 5.92], "Al21": [7.46, 10.22, 8.78], "Al22": [8.62, 9.51, 6.16], "Al23": [3.4, 6.16, 10.21], "Al24": [3.14, 4.82, 4.74], "Al25": [3.12, 3.59, 9.37], "Al26": [5.78, 2.25, 10.0], "Al27": [2.93, 1.21, 8.31], "Al28": [8.92, 5.18, 9.27], "Al29": [6.13, 7.31, 6.44], "Al30": [8.54, 0.95, 3.16], "Al31": [6.01, 5.14, 3.85], "Al32": [3.06, 6.56, 7.48], "Al33": [6.32, 10.14, 1.97], "Al34": [1.05, 0.19, 1.58], "Al35": [1.97, 8.87, 8.66], "Al36": [7.49, 4.44, 6.65], "Al37": [0.41, 7.01, 9.93], "Al38": [7.26, 1.35, 5.45], "Al39": [3.32, 0.72, 3.01], "Al40": [8.61, 3.69, 3.66], "Al41": [7.81, 7.52, 2.64], "Al42": [0.09, 2.44, 9.64], "Al43": [0.0, 8.19, 3.4], "O44": [5.49, 1.46, 5.67], "O45": [1.37, 1.04, 3.14], "O46": [6.76, 8.82, 3.2], "O47": [6.01, 1.39, 1.1], "O48": [0.59, 1.65, 5.54], "O49": [2.71, 6.13, 5.79], "O50": [1.42, 7.17, 3.69], "O51": [3.29, 5.27, 3.04], "O52": [8.05, 2.66, 6.27], "O53": [7.42, 4.56, 4.71], "O54": [8.45, 0.11, 4.7], "O55": [7.04, 1.45, 9.08], "O56": [8.14, 3.91, 8.41], "O57": [0.55, 8.76, 9.71], "O58": [2.18, 8.19, 7.05], "O59": [5.66, 6.67, 4.78], "O60": [8.12, 8.06, 0.96], "O61": [2.06, 6.72, 9.09], "O62": [5.58, 8.93, 0.88], "O63": [3.78, 5.03, 8.49], "O64": [10.69, 9.37, 1.88], "O65": [9.83, 6.63, 8.74], "O66": [9.94, 9.14, 7.24], "O67": [5.09, 0.41, 3.1], "O68": [5.96, 3.98, 10.24], "O69": [1.73, 2.61, 9.02], "O70": [7.2, 2.04, 3.66], "O71": [0.63, 9.15, 4.82], "O72": [3.06, 0.19, 4.79], "O73": [4.6, 7.49, 7.51], "O74": [3.69, 2.42, 2.53], "O75": [8.96, 9.92, 9.63], "O76": [0.31, 1.04, 0.32], "O77": [3.44, 9.02, 9.66], "O78": [9.87, 1.58, 8.32], "O79": [6.56, 5.89, 7.41], "O80": [1.49, 0.12, 8.21], "O81": [6.68, 6.2, 2.35], "O82": [2.82, 10.17, 1.64], "O83": [3.09, 4.43, 0.42], "O84": [3.17, 2.38, 6.88], "O85": [5.46, 9.03, 5.64], "O86": [3.96, 8.22, 3.06], "O87": [7.87, 7.94, 6.38], "O88": [8.11, 0.08, 1.75], "O89": [8.69, 4.37, 1.95], "O90": [10.12, 4.03, 10.1], "O91": [0.2, 6.18, 1.0], "O92": [7.58, 5.92, 10.23], "O93": [5.14, 6.53, 10.01], "O94": [4.21, 10.43, 7.67], "O95": [2.98, 7.2, 1.03], "O96": [8.94, 5.47, 6.64], "O97": [10.19, 4.22, 4.36], "O98": [4.72, 4.14, 5.0], "O99": [0.75, 4.2, 7.04], "O100": [7.59, 0.22, 7.0], "O101": [0.03, 6.78, 6.06], "O102": [9.26, 7.51, 3.5], "O103": [5.93, 3.94, 2.46], "O104": [5.82, 3.59, 7.51], "O105": [4.11, 2.1, 9.4], "O106": [0.99, 3.67, 2.22], "O107": [6.44, 8.82, 8.99], "O108": [2.01, 3.51, 4.68], "O109": [9.7, 2.19, 3.15], "Sn110": [10.41, 4.63, 1.31]}}, "gap_in_hse06_ev": 5.31, "gap_in_r2scan_ev": 4.22, "levels": [{"charges": "+1/0", "above_valence_edge_in_hse06_ev": 3.34, "below_conduction_edge_in_hse06_ev": 1.97, "above_valence_edge_in_r2scan_ev": 2.4}, {"charges": "0/−1", "above_valence_edge_in_hse06_ev": 3.13, "below_conduction_edge_in_hse06_ev": 2.18, "above_valence_edge_in_r2scan_ev": 2.27}, {"charges": "+1/−1", "above_valence_edge_in_hse06_ev": 3.24, "below_conduction_edge_in_hse06_ev": 2.07, "above_valence_edge_in_r2scan_ev": 2.34}], "vertical_levels": [{"from_charge": "+1", "to_charge": "0", "above_valence_edge_in_hse06_ev": 4.87, "below_conduction_edge_in_hse06_ev": 0.45}, {"from_charge": "0", "to_charge": "+1", "above_valence_edge_in_hse06_ev": 1.78, "below_conduction_edge_in_hse06_ev": 3.53}, {"from_charge": "0", "to_charge": "−1", "above_valence_edge_in_hse06_ev": 5.02, "below_conduction_edge_in_hse06_ev": 0.29}, {"from_charge": "−1", "to_charge": "0", "above_valence_edge_in_hse06_ev": 1.01, "below_conduction_edge_in_hse06_ev": 4.3}], "u_by_charge_in_hse06_ev": {"0": -0.21}, "states_in_hse06": [{"charge": "+1", "unpaired_electrons": 0, "lowest_of_the_charges_tried_at_fermi_levels": "below 3.24 eV", "formation_energy_in_r2scan_ev": 2.77, "correction_included_in_hse06_ev": 0.4, "bonds_of_the_added_Sn": "O at 1.92, O at 1.96, O at 1.97, O at 1.99 Å", "other_minima": [{"uncorrected_energy_over_this_in_hse06_ev": 0.41, "unpaired_electrons": 0}], "unpaired_electrons_tried_in_either_method": [0], "starts": {"HSE06": 2, "r²SCAN": 8}, "largest_force_ev_per_angstrom": 0.004, "relaxed_positions_of_atoms_that_moved_over_0.15_angstrom": {"Al28": [8.87, 5.22, 9.0], "Al40": [8.52, 3.61, 3.77], "O56": [8.03, 3.81, 8.47], "O89": [8.52, 4.29, 2.02], "O90": [10.15, 4.11, 9.94], "O91": [0.3, 6.38, 1.05], "O96": [8.96, 5.41, 6.91], "O102": [9.3, 7.43, 3.36]}}, {"charge": "0", "unpaired_electrons": 1, "carriers": "on or beside the defect", "formation_energy_in_r2scan_ev": 5.17, "bonds_of_the_added_Sn": "O at 2.01, O at 2.07, O at 2.12, O at 2.17 Å", "atoms_with_most_spin": [{"atom": "Sn110", "spin": 0.42}, {"atom": "O89", "spin": 0.17, "from_the_added_atom_angstrom": 2.2, "bonds": "Al at 1.81, Al at 1.81, Sn at 2.17 Å"}, {"atom": "O91", "spin": 0.15, "from_the_added_atom_angstrom": 2.0, "bonds": "Al at 1.71, Sn at 2.01 Å"}], "unpaired_electrons_tried_in_either_method": [1], "starts": {"HSE06": 1, "r²SCAN": 16}, "largest_force_ev_per_angstrom": 0.01, "relaxed_positions_of_atoms_that_moved_over_0.15_angstrom": {"Al37": [0.45, 7.08, 9.79], "Al40": [8.5, 3.56, 3.71], "O89": [8.37, 4.08, 1.98], "O91": [0.46, 6.47, 0.96], "O103": [5.76, 3.95, 2.47], "O106": [1.12, 3.53, 2.25], "Sn110": [10.35, 4.87, 1.59]}}, {"charge": "−1", "unpaired_electrons": 0, "carriers": "on or beside the defect", "lowest_of_the_charges_tried_at_fermi_levels": "above 3.24 eV", "formation_energy_in_r2scan_ev": 7.44, "correction_included_in_hse06_ev": -0.01, "bonds_of_the_added_Sn": "O at 2.14, O at 2.15, O at 2.21 Å", "other_minima": [{"uncorrected_energy_over_this_in_hse06_ev": 0.25, "unpaired_electrons": 0}], "unpaired_electrons_tried_in_either_method": [0, 2], "starts": {"HSE06": 2, "r²SCAN": 29}, "largest_force_ev_per_angstrom": 0.032, "relaxed_positions_of_atoms_that_moved_over_0.15_angstrom": {"Al1": [5.47, 2.31, 2.73], "Al2": [6.77, 7.29, 10.09], "Al5": [3.89, 9.09, 0.75], "Al7": [9.01, 9.36, 1.01], "Al9": [1.64, 7.54, 5.3], "Al14": [9.6, 7.28, 7.14], "Al15": [4.97, 8.18, 4.17], "Al17": [10.54, 10.33, 8.85], "Al19": [2.5, 6.97, 2.57], "Al21": [7.45, 10.2, 8.93], "Al23": [3.38, 6.37, 10.5], "Al28": [9.08, 5.13, 9.04], "Al33": [6.16, 10.32, 1.96], "Al35": [1.99, 8.99, 8.41], "Al37": [0.74, 7.07, 9.89], "Al40": [8.51, 3.56, 3.76], "Al41": [7.43, 7.64, 2.59], "Al43": [-0.22, 8.22, 3.49], "O46": [6.09, 8.72, 2.92], "O47": [6.12, 1.63, 1.25], "O50": [1.01, 7.0, 3.56], "O51": [3.11, 5.32, 2.98], "O54": [8.32, 0.08, 4.79], "O57": [0.71, 8.81, 9.63], "O60": [7.83, 8.07, 0.89], "O61": [2.28, 6.67, 9.03], "O62": [5.44, 9.73, 0.5], "O63": [3.85, 4.89, 8.22], "O65": [10.05, 6.68, 8.87], "O67": [5.0, 0.56, 3.15], "O76": [0.41, 0.92, 0.18], "O77": [3.4, 8.94, 9.5], "O83": [3.23, 4.5, 0.39], "O86": [3.24, 7.97, 3.96], "O88": [7.96, -0.04, 1.92], "O89": [8.41, 4.03, 2.02], "O90": [10.25, 4.12, 10.01], "O91": [1.62, 6.57, 0.96], "O92": [7.76, 5.81, 10.17], "O95": [3.8, 7.47, 1.39], "O96": [9.06, 5.47, 6.94], "O100": [7.64, 0.26, 7.15], "O102": [8.89, 7.92, 3.42], "O103": [5.77, 4.0, 2.54], "O107": [6.52, 8.7, 8.89], "Sn110": [10.24, 5.04, 1.52]}}]}